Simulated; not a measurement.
{"formula": "Li3PuTi2Se6", "space_group": "C2/m", "property": "relaxed structure and formation energy", "method": {"name": "r²SCAN", "program": "dft", "known_error": "On compounds of Pa to Cm in our tests, with or without rVV10, it missed over 50 measured formation enthalpies by 0.07 to 0.08 eV per atom and 147 volumes by 2.2% on average."}, "notes": ["A learned potential took the relaxation's first steps, and DFT finished it. No distortion of lower symmetry was looked for, except any that an order of spins or orbitals brings, so the crystal may be unstable against one.", "The values with spin–orbit coupling rest on a further run, with no atom moved and the spins started along c. All the others leave it out. With Pa to Cm we haven't tested the coupling's effect on the formation energy against measurement, and it can differ much between functionals and between programs.", "The hull is built from a list of measured and predicted phases of these elements, in the same method. Most of those were relaxed by a learned potential and then loosely by DFT, which in a few left the potential's cell as it was.", "In our tests the cohesive energies of 22 transition metals missed by 0.4 eV per atom on average, and a compound carries its elements' errors in proportion.", "In our tests the cohesive energies of Th to Cm missed by up to 1 eV per atom.", "The density takes Pu's mass number as 244.", "The states at the Fermi level are averaged over about 0.1 eV.", "A label such as Li1 counts that element's sites, in the structure's order.", "Our list of phases has no other structure of this formula, so none was compared.", "A partly filled 5f shell has several states in r²SCAN, and a calculation can end in one that is up to 0.1 eV per atom above the lowest, with another gap and another ranking of the magnetic orders.", "The moments on plutonium are the spins alone, without the orbital moment, which opposes the spin and is usually as large or larger. The real moments on plutonium, and their order, may be quite different, or they may vanish. With five 5f electrons plutonium's real moment is about 1 μB at most, and with six it is zero, so a larger spin here doesn't mean a larger real moment.", "Plutonium has no stable isotope, so this crystal is radioactive.", "Without a U, r²SCAN can turn an insulating sulfide or selenide with moments into a metal, as r²SCAN did GaV₄S₈ in our tests, though most such metals had no gap in HSE06 either.", "r²SCAN can give a metal moments that are too large, or that the real one lacks, and can choose the wrong order."], "caution": "Some of these results are doubtful; see the notes after them.", "structure": {"cell": {"a": 6.672, "b": 11.669, "c": 6.804, "beta": 109.35}, "sites": [["Li", "2a", 0, 0, 0], ["Li", "4g", 0, 0.336, 0], ["Pu", "2d", 0, 0.5, 0.5], ["Ti", "4h", 0, 0.1647, 0.5], ["Se", "4i", 0.2243, 0, 0.7457], ["Se", "8j", 0.2436, 0.1807, 0.2607]], "relaxed_in": "r²SCAN", "before_relaxation": {"source": "a calculated one from the Alexandria database", "space_group": "C2/m", "cell": {"a": 6.627, "b": 11.505, "c": 6.829, "beta": 109.13}, "sites": [["Li", "2a", 0, 0, 0], ["Li", "4g", 0, 0.3395, 0], ["Pu", "2d", 0, 0.5, 0.5], ["Ti", "4h", 0, 0.1685, 0.5], ["Se", "4i", 0.2242, 0, 0.7432], ["Se", "8j", 0.2396, 0.1787, 0.2568]]}}, "values": {"formation_energy_eV_per_atom": -1.5, "energy_above_hull_meV_per_atom": 33, "cohesive_energy_eV_per_atom": 4.21, "band_gap_eV": 0.0, "states_at_fermi_level_per_eV_per_atom": 0.17, "unenhanced_sommerfeld_coefficient_mJ_per_K2_per_mol_of_atoms": 0.39, "density_g_per_cm3": 5.54, "volume_Å3_per_atom": 20.83, "magnetic_order": "ferromagnetic", "kind_of_order_is_decided_in_this_method": false, "net_moment_μB_per_formula_unit": 7.0, "formation_energy_with_spin_orbit_eV_per_atom": -1.498, "band_gap_with_spin_orbit_eV": 0.0, "states_at_fermi_level_with_spin_orbit_per_eV_per_atom": 0.12, "dimensions_of_bonding": 3, "is_polar": false, "nearest_neighbours_Å": {"Li–Se": 2.64, "Ti–Se": 2.64, "Pu–Se": 2.86}, "neighbours": {"Li1": "6 Se (2 at 2.64 and 4 at 2.89 Å) [LiSe₆ octahedron, angles 86 to 94°]", "Li2": "6 Se (2 at 2.68, 2 at 2.82 and 2 at 2.85 Å) [LiSe₆ octahedron, angles 84 to 95°]", "Pu": "6 Se (4 at 2.86 and 2 at 2.87 Å) [PuSe₆ octahedron, angles 85 to 95°]", "Ti": "6 Se (2 at 2.64 and 4 at 2.66 Å) [TiSe₆ octahedron, angles 86 to 96°]", "Se1": "3 Li (1 at 2.64 and 2 at 2.82 Å), 2 Ti at 2.66 Å and 1 Pu at 2.87 Å", "Se2": "2 Ti at 2.64 and 2.66 Å, 3 Li (1 at 2.68, 1 at 2.85 and 1 at 2.89 Å) and 1 Pu at 2.86 Å"}, "shortest_distances_of_other_pairs_Å": {"Li–Li": 3.83, "Ti–Ti": 3.84, "Pu–Ti": 3.85, "Li–Pu": 3.9, "Li–Ti": 3.9}, "lowest_mixture_of_other_formulas": [{"formula": "LiTiSe2", "space_group": "P-3m1", "share_of_atoms": 0.667, "formation_energy_eV_per_atom": -1.42, "structure_is_from": "the Materials Project"}, {"formula": "Pu2Se3", "space_group": "Pnma", "share_of_atoms": 0.208, "formation_energy_eV_per_atom": -1.955, "structure_is_from": "the Materials Project"}, {"formula": "Li2Se", "space_group": "Fm-3m", "share_of_atoms": 0.125, "formation_energy_eV_per_atom": -1.429, "structure_is_from": "the Materials Project"}], "energy_above_that_mixture_meV_per_atom": 33}, "notes_on_the_results": {"notes": ["Through its 6 Se, each Li shares edges with 6 Li, 2 Pu and 4 Ti, and corners with 2 Pu and 4 Ti. Through its 6 Se, Pu shares edges with 6 Li and 6 Ti, and corners with 6 Li. Through its 6 Se, Ti shares edges with 6 Li, 3 Pu and 3 Ti, and corners with 6 Li.", "The formation energy is relative to bcc Li, distorted δ-Pu (not its usual form, antiferromagnetic in r²SCAN, unlike the real metal), ω-Ti (lower in r²SCAN than its usual form) and trigonal Se.", "The magnetic order is undecided, since the lowest states are too close to rank with confidence.", "It has no gap, as the valence and conduction bands overlap, by at least 0.35 eV. r²SCAN puts the filled 5f levels of plutonium too high and the empty ones too low, which can close a gap, and then makes its magnetic order unreliable.", "With spin–orbit coupling any gap is at most 0.05 eV."]}, "run_times": {"relaxation_and_ground_state": ["The learned potential PET-OMat, first guess at the structure, which DFT may not use (12 atoms): 8 s on 4 vCPUs (Intel Xeon).", "r²SCAN single point (12 atoms, 36 k-points, spin-polarised): 2.6 min on 4 vCPUs (AMD EPYC).", "r²SCAN single point, 21 runs (spin-polarised): from 36 s (12 atoms, 135 k-points, light settings) to 11 min (24 atoms, 80 k-points, light settings) on 16 vCPUs, summing to 74 min.", "r²SCAN single point, 3 runs (spin-polarised): from 2.4 min (24 atoms, 90 k-points, light settings) to 13 min (48 atoms, 128 k-points) on 32 vCPUs (Intel Xeon), summing to 22 min.", "r²SCAN relaxation, 6 runs (spin-polarised): from 4.0 min (24 atoms, 40 k-points, 6 steps) to 16 min (48 atoms, 24 k-points, 8 steps) on 16 vCPUs (Intel Xeon), summing to 64 min.", "r²SCAN single point with band energies, 4 runs (12 atoms, 8×8×8 k-mesh, spin-polarised): from 2.8 min (bands at 26 k-points) to 4.6 min (bands at 33 k-points) on 16 vCPUs (Intel Xeon), summing to 16 min.", "r²SCAN single point with density of states (12 atoms, 80 k-points, 640-point k-mesh for the density of states, spin-polarised): 3.1 min on 16 vCPUs (Intel Xeon).", "r²SCAN+SOC single point with density of states (12 atoms, 80 k-points, 640-point k-mesh for the density of states): 6.0 min on 16 vCPUs (Intel Xeon).", "r²SCAN+SOC single point with band energies (12 atoms, 80 k-points, bands at 18 k-points): 4.0 min on 16 vCPUs (Intel Xeon).", "Together these used 57 vCPU-hours."]}}